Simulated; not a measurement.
{"formula": "GdCmV2O8", "space_group": "I-4m2", "property": "Mössbauer parameters", "of": {"nucleus": "155Gd"}, "method": {"name": "r²SCAN", "program": "dft", "known_error": "In our tests its isomer shifts missed 17 measured ones by 0.02 mm/s on average, of a range of 0.7."}, "notes": ["The parameters are for atoms at rest. Velocities are for the γ ray of 86.5 keV. The coupling is eQVzz, for the ground level's tabulated quadrupole moment Q of +1270 mb (Stone, IAEA, INDC(NDS)-0833, 2021).", "The isomer shift is against a source in SmPd₃, from the density at the nucleus by a straight line that is fitted to the measured shifts of 17 sites. Thirteen of those sites are in closely related silicides, and none is in an oxide. In our tests on three metals, Vzz was 0.4 to 1.6 times the measured one.", "Spin–orbit coupling is left out, which can move the gradients at and beside Gd and Cm. In our tests it moved some heavy elements' by next to nothing, and Bi's in Bi₂Se₃ by over half.", "The gradients are those of the magnetic state, whose order, uneven filling of the orbitals or slight distortion can give a site a gradient or an asymmetry that the structure's symmetry forbids.", "The remaining notes are on the crystal's structure and ground state.", "Nearly all the compounds of Cm from which the hull is built are copies of like elements' compounds, so a missing competing phase is likelier than usual.", "The gap in r²SCAN is typically 20 to 30% too narrow, by our tests.", "With spin–orbit coupling a gap in r²SCAN is usually too narrow, so it needn't be nearer the real one than the gap without.", "r²SCAN can choose the wrong magnetic order, or give one to a crystal that really has none."], "values": {"sites": {"Gd": {"isomer_shift_mm_per_s": 0.61, "quadrupole_coupling_mm_per_s": 2.01, "Vzz_1e21_V_per_m2": 4.57, "asymmetry": 0, "Vzz_axis": "along c"}}}, "structure": {"cell": {"a": 7.259, "c": 6.375}, "sites": [["Gd", "2a", 0, 0, 0], ["Cm", "2c", 0, 0.5, 0.25], ["V", "2b", 0, 0, 0.5], ["V", "2d", 0, 0.5, 0.75], ["O", "8i", 0.1804, 0, 0.6722], ["O", "8i", 0.3169, 0, 0.0811]], "relaxed_in": "r²SCAN", "starting_structure": "a guess, made by putting other elements into another crystal's structure, with its cell estimated from like compounds, by learned potentials and a fit to DFT's volumes"}, "ground_state": {"method": "r²SCAN", "program": "dft", "energy_above_hull_meV_per_atom": 1, "magnetic_order": "ferrimagnetic"}, "notes_on_the_results": {"notes": ["No hyperfine field is given, since in our tests at Eu and Gd its contact part was 3 to 8 times the whole measured field."]}, "run_times": {"this_property": ["r²SCAN single point with electric field gradients (12 atoms, 6×6×6 k-mesh, spin-polarised): 59 s on 4 vCPUs (Intel Xeon)."]}}